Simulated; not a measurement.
{"formula": "TlInCl2", "space_group": "Amm2", "property": "spin–orbit splittings at the band edges", "method": {"name": "r²SCAN with spin–orbit coupling", "program": "dft", "known_error": "In our tests on 11 semiconductors with no atom heavier than tellurium, r²SCAN's split-off energies were typically 5% under the measured ones (in Carrier and Wei, arXiv:cond-mat/0403409), while its gaps are usually too narrow, and its spin splittings have had only one test against measurement (Sakano et al., arXiv:1205.3005)."}, "notes": ["The bands, and so the gap, were made self-consistent with spin–orbit coupling, with no atom moved.", "Coordinates of k are in the reciprocal axes of the conventional cell.", "The remaining notes are on the crystal's structure and ground state.", "Without spin–orbit coupling, the gap in r²SCAN+rVV10 of a halide of Tl or Pb is typically about 10% too narrow.", "With spin–orbit coupling a gap in r²SCAN+rVV10 is usually too narrow, so it needn't be nearer the real one than the gap without."], "values": {"r²SCAN_gap_without_the_coupling_eV": 1.78, "r²SCAN_gap_with_the_coupling_eV": 1.51, "valence_top_at": "near k = (0, 0.51, 0)", "conduction_bottom_at": "near k = (0.35, 0, 1)", "valence_spin_splitting_meV": 15, "conduction_spin_splitting_meV": 350}, "structure": {"cell": {"a": 4.532, "b": 4.193, "c": 12.15}, "sites": [["Tl", "2a", 0, 0, 0], ["In", "2b", 0.5, 0, 0.2162], ["Cl", "2a", 0, 0, 0.7468], ["Cl", "2b", 0.5, 0, 0.4385]], "relaxed_in": "r²SCAN+rVV10", "starting_structure": "a calculated one from the Alexandria database"}, "ground_state": {"method": "r²SCAN+rVV10", "program": "dft", "energy_above_hull_meV_per_atom": 27, "magnetic_order": "none"}, "notes_on_the_results": {"notes": ["Without the coupling, neither edge is a threefold level that lies clear of the other bands, so no split-off energy is given.", "Spins at the valence edge: the band's two branches lie 15 meV apart, with their spins along [1 0 0]. The edge is a valley away from the k-points at which time reversal makes them meet, so it has no linear coefficient. Of such points the band comes nearest to the edge at the zone-boundary point k = (0, 0.5, 0.5), 64 meV lower, near which its branches part by 2αk, with α of 0.26 eV Å along [1 0 0], 0.17 roughly along [0 3 1], and next to nothing at right angles to both.", "Spins at the conduction edge: the band's two branches lie 349 meV apart, with their spins along [0 1 0]. The edge is a valley away from the k-points at which time reversal makes them meet, so it has no linear coefficient."]}, "run_times": {"this_property": ["r²SCAN single point, 2 runs (4 atoms): 5 s (72 k-points) and 9 s (324 k-points) on 4 vCPUs.", "r²SCAN single point with band energies, 3 runs (4 atoms, 72 k-points): from 6 s (bands at 37 k-points) to 9 s (bands at 50 k-points) on 4 vCPUs, summing to 24 s.", "r²SCAN+SOC single point with band energies (4 atoms, 72 k-points, with a search for the band edges over many further k-points): 9 s on 16 vCPUs (AMD EPYC).", "Together these used 4.9 vCPU-minutes."]}}